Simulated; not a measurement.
{"formula": "Fe3GaN", "space_group": "R-3m", "property": "altermagnetism and spin splitting", "method": {"name": "r²SCAN", "program": "dft", "known_error": "Its classing of a given order agreed with a second analysis for all 137 antiferromagnets in our tests, so it is as sure as the calculated order and structure."}, "notes": ["The remaining notes are on the crystal's structure and ground state.", "r²SCAN can give a metal moments that are too large, or that the real one lacks, and can choose the wrong order.", "r²SCAN puts the magnetic metals Cr, Fe and Co too low in energy beside many of their compounds, so this crystal's energy above the hull may be too high."], "caution": "The crystal's structure or ground state is in some doubt; see the notes after the results.", "structure": {"cell": {"a": 5.311, "c": 6.841}, "sites": [["Fe", "9d", 0.5, 0, 0.5], ["Ga", "3b", 0, 0, 0.5], ["N", "3a", 0, 0, 0]], "relaxed_in": "r²SCAN", "starting_structure": "a calculated one from the Materials Project"}, "values": {"is_altermagnet": false, "largest_spin_moment_within_a_sphere_μB": 2.22}, "ground_state": {"method": "r²SCAN", "program": "dft", "energy_above_hull_meV_per_atom": 175, "magnetic_order": "antiferromagnetic"}, "notes_on_the_results": {"notes": ["In the calculated order, spins are parallel out to 2.66 Å, and opposed in all of the Fe–Fe pairs at 2.75 Å and in all at 3.82 Å. The real crystal's pattern can be another.", "It isn't an altermagnet, since a translation takes one spin's atoms to the other's, which makes the two spins' bands the same at every k-point. None of the orders that were searched is one.", "The remaining notes are on the crystal's structure and ground state.", "The crystal's relaxation began in space group Pm-3m with 5 atoms in the primitive cell, and didn't keep that symmetry.", "Against the structure on which the magnetic orders were first compared, the lowest one's relaxation strains the crystal by up to 4.2%.", "The ground state's bands, in r²SCAN, touch or overlap only slightly, and that functional can close a real gap."]}}